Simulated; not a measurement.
{"formula": "Ca2AgAl", "space_group": "P4/mmm", "property": "Bader charges", "method": {"name": "r²SCAN, with Bader's analysis of the density", "program": "our DFT code", "known_error": "In our tests on over 100 crystals, our DFT code's and VASP's mean charges of an element differed by 0.01 e in the median, and by about 0.3 e at most, in perchlorates, where our DFT code's match a calculation with all the electrons."}, "notes": ["A Bader charge is not an oxidation state: in a salt it's usually smaller, and in an alloy it also counts how the atoms share the space.", "Our own script averages the atoms' charges, and gives any maximum of the density on a bond between two like atoms of a non-metal or metalloid to those atoms.", "Electrons between the atoms, as in an electride, count as an atom's unless the density has a maximum there."], "values": {"mean_charges_e": {"Ca": 1.31, "Ag": -1.25, "Al": -1.36}, "mean_basin_volumes_Å3": {"Ca": 15.1, "Ag": 34.5, "Al": 37.0}}, "structure": {"cell": {"a": 5.296, "c": 3.629}, "sites": [["Ca", "2e", 0, 0.5, 0.5], ["Ag", "1a", 0, 0, 0], ["Al", "1c", 0.5, 0.5, 0]], "relaxed_in": "r²SCAN", "starting_structure": "a calculated one from the Alexandria database"}, "ground_state": {"method": "r²SCAN", "program": "our DFT code", "energy_above_hull_meV_per_atom": 76, "magnetic_order": "none"}, "notes_on_the_results": {"notes": ["The remaining notes are on the crystal's structure and ground state.", "The crystal's relaxation began in space group Pmm2 with 4 atoms in the primitive cell, and ended within 0.03 Å of the higher symmetry of space group P4/mmm."]}, "run_times": {"this_property": ["Our DFT code, r²SCAN single point with Bader charges (4 atoms, 2,106 k-points): 18 s on 4 vCPUs (Intel Xeon)."]}}